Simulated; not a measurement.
{"formula": "Ca3Rh2Bi4", "space_group": "C2/m", "property": "plasma frequency and Fermi velocity", "method": {"name": "r²SCAN+rVV10", "program": "The DFT code and BoltzTraP2 26.3.1", "known_error": "In our tests on 28 metals, its plasma frequencies missed the measured ones by 13% in the median and were mostly too high, most of all in the magnets Fe and FeSn, at 1.7 and 2.6 times the measured."}, "notes": ["BoltzTraP2 interpolated the bands from 746 irreducible k-points. The sums over the Fermi surface are at 300 K, without spin–orbit coupling. The plasma frequency is Drude's, unscreened. All electrons are taken to have one mean free path λ, which isn't calculated. Correlations that make electrons heavier are left out."], "values": {"plasma_frequency_eV": 2.59, "rms_fermi_velocity_1e5_m_per_s": 3.98, "resistivity_times_mean_free_path_1e-16_ohm_m2": 31.1, "lowest_plasma_frequency_eV": 1.65, "highest_plasma_frequency_eV": 3.43, "resistivity_times_mean_free_path_along_best_axis_1e-16_ohm_m2": 18.1, "resistivity_times_mean_free_path_along_worst_axis_1e-16_ohm_m2": 62.8}, "structure": {"cell": {"a": 11.477, "b": 4.711, "c": 9.125, "beta": 105.83}, "sites": [["Ca", "2a", 0, 0, 0], ["Ca", "4i", 0.3713, 0, 0.3092], ["Rh", "4i", 0.2991, 0, 0.6007], ["Bi", "4i", 0.087, 0, 0.3801], ["Bi", "4i", 0.2994, 0, 0.9039]], "relaxed_in": "r²SCAN+rVV10", "starting_structure": "a calculated one from the Alexandria database"}, "ground_state": {"method": "r²SCAN+rVV10", "program": "dft", "energy_above_hull_meV_per_atom": 72, "magnetic_order": "none"}, "notes_on_the_results": {"notes": ["The plasma frequency is 3.43 eV along b, 2.37 along [10−1] and 1.65 at 13° from [101], with a root mean square of 2.59. On their own k-mesh, these sums have 0.43 states per eV and atom at the Fermi level.", "The resistivity times λ is 18.1 × 10⁻¹⁶ Ω m² along b, 39.6 at 5° from [10−1] and 62.8 at 18° from [101], with a harmonic mean of 31.1."]}, "run_times": {"this_property": ["r²SCAN+rVV10 single point with band energies, 5 runs (9 atoms, 200 k-points): from 14 s (bands at 104 k-points) to 34 s (bands at 262 k-points) on 16 vCPUs, summing to 2.1 min.", "BoltzTraP2, band interpolation and Boltzmann transport, 3 runs (9 atoms): from 3 s (6 bands, 104 irreducible k-points) to 4 s (5 bands, 746 irreducible k-points) on 4 vCPUs (AMD EPYC), summing to 10 s.", "Together these used 35 vCPU-minutes."]}}